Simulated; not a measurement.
{"formula": "Ca5GaBr5", "space_group": "C2/m", "property": "spin–orbit splittings at the band edges", "method": {"name": "r²SCAN with spin–orbit coupling", "program": "dft", "known_error": "In our tests on 11 semiconductors with no atom heavier than tellurium, r²SCAN's split-off energies were typically 5% under the measured ones (in Carrier and Wei, arXiv:cond-mat/0403409), while its gaps are usually too narrow, and its spin splittings have had only one test against measurement (Sakano et al., arXiv:1205.3005)."}, "notes": ["The bands, and so the gap, were made self-consistent with spin–orbit coupling, with no atom moved.", "The crystal has an inversion, which with time reversal keeps every level twofold, so no band's spins are split.", "Coordinates of k are in the reciprocal axes of the conventional cell."], "caution": "The crystal's structure or ground state is in some doubt; see the notes after the results.", "values": {"r²SCAN_gap_without_the_coupling_eV": 0.74, "r²SCAN_gap_with_the_coupling_eV": 0.73, "valence_top_at": "Γ", "conduction_bottom_at": "zone-boundary point k = (1, 0, 0)", "valence_split_off_energy_eV": 0.069, "valence_spin_splitting_meV": 0, "valence_spin_splitting_coefficient_α_eV_Å": 0, "conduction_spin_splitting_meV": 0, "conduction_spin_splitting_coefficient_α_eV_Å": 0}, "structure": {"cell": {"a": 14.124, "b": 5.885, "c": 8.587, "beta": 108.2}, "sites": [["Ca", "2a", 0, 0, 0], ["Ca", "4i", 0.3521, 0, 0.6902], ["Ca", "4i", 0.354, 0, 0.1614], ["Ga", "2b", 0, 0.5, 0], ["Br", "2d", 0, 0.5, 0.5], ["Br", "4i", 0.1795, 0, 0.8354], ["Br", "4i", 0.1992, 0, 0.3479]], "relaxed_in": "r²SCAN+rVV10", "starting_structure": "a guess, made by putting other elements into another crystal's structure, and relaxing or resizing it with learned potentials"}, "ground_state": {"method": "r²SCAN+rVV10", "program": "dft", "energy_above_hull_meV_per_atom": 14, "magnetic_order": "none"}, "notes_on_the_results": {"notes": ["Without the coupling, the valence edge at Γ has three levels within 99 meV. With it, the second pair of levels there lies 63 meV lower than the first, and the third 128 meV lower. That fits one threefold level which the crystal field has split, with a split-off energy of 69 meV, though the levels' orbitals weren't examined.", "Without the coupling, the conduction edge isn't a threefold level that lies clear of the other bands, so it gets no split-off energy.", "The remaining notes are on the crystal's structure and ground state.", "At its size, the gap in r²SCAN+rVV10 is typically 20 to 40% too narrow, by our tests, and can be under half the real one."]}, "run_times": {"this_property": ["r²SCAN single point, 2 runs (11 atoms): 20 s (30 k-points) and 23 s (135 k-points) on 4 vCPUs (Intel Xeon).", "r²SCAN single point with band energies, 2 runs (11 atoms, 72 k-points): 5 s (bands at 149 k-points) and 9 s (bands at 44 k-points) on 16 vCPUs.", "r²SCAN single point with band energies (11 atoms, 72 k-points, bands at 33 k-points): 49 s on 4 vCPUs (Intel Xeon).", "r²SCAN+SOC single point with band energies (11 atoms, 50 k-points, with a search for the band edges over many further k-points): 19 s on 16 vCPUs (Intel Xeon).", "Together these used 15 vCPU-minutes."]}}